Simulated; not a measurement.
{"material": "amorphous Al₇₅Te₂₅ oxide", "family": "optical oxide films and glasses", "design": {"base": "Al", "second": "Te", "second_percent": 25, "third": null, "third_percent": 0, "fourth": null, "fourth_percent": 0}, "nominal_atomic_percent": {"Al": 28.57, "O": 61.9, "Te": 9.52}, "method": "One cell of this glass, which learned potentials quenched from the melt and DFT then relaxed. One cell's values scatter about the glass's. Springs kept the hot anions from pairing. So fast a quench leaves more disorder than a real glass has, and the composition may really crystallise or unmix. VASP then calculated the cells in r²SCAN+rVV10 at one k-point, without spin. A cell counts as relaxed if no force is over 0.15 eV/Å. A learned potential proposes how the ions follow a strain or a field, and directions in which it slides are pinned. That can leave one cell's modulus a fifth too high. The moduli are Voigt's averages, an upper bound. Neighbours are counted within 1.32 times the cation's usual distance to its three nearest anions, and their means are over the cations. The mean bond length averages each kind of bond's median. The formation energy is from the elements' crystals and molecules, whose runs had their own cutoff and k-meshes, with no correction. The electrons' responses are plain r²SCAN's. The spectrum is of independent electrons on a finer mesh, with the empty bands raised by HSE06's shift. Tauc's line is fitted where α is 30,000 to 200,000 per cm, and no gap is given where it ends well below the cells' lowest transitions. The index is at 633 nm, from ε∞ in a finite field, with that spectrum's dispersion.", "check_against_measurements": {"summary": "Against measurements on dense films and bulk glasses of oxides and oxynitrides, this method's mean error, and its root-mean-square error in a change, were: density 1% low and 5% (45 cases); Young's modulus 18% low and 21% (29 cases); index 1% high and 3% (34 cases); dielectric constant κ 3% low and 37% (76 cases); Tauc gap 13% low and 23% (31 cases, and 1 with no value). Over amorphous materials of all sorts, they were 1% high and 2% for 50 bond lengths, and 1% high and 13% for 53 coordination numbers. No formation energy or thermal conductivity was compared.", "properties": {"density": {"bar": "met", "least_change_taken_as_resolved": "12%"}, "Young's modulus": {"bar": "missed, with an error in a change of 21% (23% among films), against a bar of 11% and 64% for predicting no change", "least_change_taken_as_resolved": "26%"}, "refractive index": {"bar": "missed, with an error in a change of 4.1% among films, against a bar of 3.5% and 19% for predicting no change", "least_change_taken_as_resolved": "7%"}, "dielectric constant κ": {"bar": "missed, with an error in a change of 37% (45% among films), against a bar of 15% and 90% for predicting no change", "least_change_taken_as_resolved": "57%"}, "Tauc gap": {"bar": "missed, with an error in a change of 23%, against a bar of 9% and 39% for predicting no change", "least_change_taken_as_resolved": "26%"}, "mean bond length": {"bar": "missed, with an error in a change of 2.7% among films, against a bar of 2% and 22% for predicting no change", "least_change_taken_as_resolved": "4%"}, "mean coordination number": {"bar": "missed, with an error in a change of 13% (15% among films), against a bar of 10% and 69% for predicting no change", "least_change_taken_as_resolved": "17%"}}}, "atoms_in_the_cell": {"Al": 28, "O": 60, "Te": 9}, "density_g_per_cm3": 4.012, "youngs_modulus_gpa": 123.111, "mean_coordination": 4.595, "mean_bond_length_angstrom": 1.855, "formation_energy_ev_per_atom": -2.63, "bulk_modulus_gpa": 87.74, "shear_modulus_gpa": 48.616, "failures": [], "structure_from_the_learned_potential": {"cubic_cell_side_angstrom": 10.569, "positions_angstrom": {"Al": [[7.19, 9.884, 5.536], [3.138, 0.935, 10.365], [2.342, 9.957, 6.469], [4.209, 8.221, 10.502], [0.144, 3.942, 6.022], [7.67, 6.875, 4.229], [2.93, 2.084, 4.887], [2.694, 6.164, 1.426], [5.119, 10.558, 7.787], [7.593, 7.701, 0.254], [5.275, 3.125, 8.004], [5.626, 8.351, 3.301], [9.324, 8.741, 2.254], [6.667, 5.471, 1.776], [2.518, 4.955, 7.015], [0.083, 1.881, 1.804], [8.43, 3.774, 3.943], [6.295, 1.998, 5.404], [1.493, 4.196, 3.691], [4.998, 3.875, 3.795], [4.594, 3.884, 0.417], [2.806, 2.334, 2.07], [3.24, 7.632, 7.974], [6.036, 5.89, 9.112], [7.926, 4.402, 6.543], [8.966, 6.227, 8.257], [2.646, 2.333, 7.734], [8.014, 9.322, 8.417]], "O": [[1.947, 5.907, 8.415], [1.786, 9.712, 4.747], [9.821, 5.44, 9.612], [2.063, 1.84, 9.288], [1.227, 6.429, 0.389], [7.657, 0.872, 4.811], [3.771, 9.413, 7.506], [6.77, 6.071, 0.159], [0.538, 10.157, 7.021], [3.138, 1.055, 3.434], [9.06, 7.23, 1.116], [1.239, 2.764, 4.844], [4.541, 1.556, 8.44], [1.22, 10.231, 9.734], [10.007, 1.744, 0.207], [4.22, 10.102, 10.563], [10.187, 4.604, 3.858], [3.175, 4.853, 0.39], [4.033, 2.258, 0.73], [3.801, 7.483, 1.484], [4.662, 5.559, 4.344], [7.734, 5.346, 5.005], [6.583, 6.921, 2.766], [4.69, 7.102, 9.061], [3.254, 3.52, 3.341], [5.837, 0.292, 6.192], [9.569, 5.056, 6.98], [6.876, 8.397, 4.672], [9.224, 2.171, 2.996], [1.646, 5.084, 5.477], [0.447, 8.873, 1.494], [5.427, 4.288, 1.941], [10.098, 7.57, 7.837], [3.721, 3.732, 7.418], [2.056, 0.885, 1.23], [8.012, 9.361, 1.166], [1.24, 3.521, 7.454], [8.204, 4.781, 2.34], [6.648, 3.077, 6.884], [8.406, 9.38, 6.701], [6.701, 3.201, 4.051], [1.834, 5.798, 2.893], [9.319, 7.199, 3.491], [5.472, 4.157, 9.447], [1.88, 8.119, 6.728], [9.243, 10.138, 9.353], [5.631, 9.935, 2.537], [7.971, 7.686, 9.1], [1.191, 3.202, 2.065], [4.623, 2.581, 5.109], [2.545, 8.199, 9.655], [0.489, 0.552, 2.942], [4.264, 8.333, 4.362], [9.137, 9.739, 3.721], [2.71, 1.148, 6.419], [6.487, 10.079, 8.766], [9.063, 3.126, 5.576], [3.713, 6.386, 6.679], [7.28, 5.538, 7.883], [5.972, 8.487, 0.328]], "Te": [[9.61, 0.907, 4.445], [3.248, 6.76, 4.768], [10.51, 0.98, 9.118], [0.648, 8.378, 10.162], [10.538, 8.483, 6.286], [9.94, 5.763, 2.241], [2.142, 10.06, 2.879], [6.241, 10.332, 0.782], [1.053, 4.853, 9.737]]}}, "structure_relaxed_by_dft": {"cubic_cell_side_angstrom": 10.583, "positions_angstrom": {"Al": [[7.198, 9.895, 5.554], [3.065, 0.905, 10.419], [2.358, 9.975, 6.49], [4.198, 8.223, 10.524], [0.148, 3.921, 6.049], [7.718, 6.882, 4.22], [2.936, 2.108, 4.896], [2.675, 6.16, 1.428], [5.127, 10.581, 7.795], [7.596, 7.716, 0.236], [5.292, 3.145, 7.993], [5.651, 8.346, 3.341], [9.33, 8.748, 2.217], [6.669, 5.478, 1.771], [2.505, 4.955, 7.024], [0.152, 1.831, 1.802], [8.455, 3.77, 3.934], [6.309, 1.996, 5.4], [1.472, 4.209, 3.705], [5.013, 3.876, 3.797], [4.59, 3.867, 0.412], [2.802, 2.37, 2.083], [3.232, 7.636, 7.992], [6.024, 5.889, 9.123], [7.941, 4.409, 6.543], [8.964, 6.237, 8.262], [2.7, 2.328, 7.753], [8.028, 9.366, 8.438]], "O": [[1.948, 5.916, 8.426], [1.837, 9.724, 4.763], [9.826, 5.46, 9.619], [2.08, 1.854, 9.301], [1.229, 6.455, 0.364], [7.663, 0.864, 4.804], [3.778, 9.427, 7.53], [6.765, 6.086, 0.152], [0.555, 10.164, 7.046], [3.147, 1.076, 3.43], [9.053, 7.24, 1.113], [1.239, 2.775, 4.858], [4.542, 1.578, 8.393], [1.249, 10.269, 9.778], [10.037, 1.731, 0.215], [4.175, 10.107, 0.031], [10.186, 4.613, 3.839], [3.167, 4.838, 0.407], [4.014, 2.243, 0.738], [3.788, 7.474, 1.49], [4.671, 5.564, 4.346], [7.764, 5.362, 5.012], [6.603, 6.928, 2.771], [4.679, 7.103, 9.075], [3.248, 3.544, 3.367], [5.844, 0.288, 6.196], [9.582, 5.032, 7.013], [6.923, 8.401, 4.683], [9.272, 2.154, 3.006], [1.635, 5.097, 5.481], [0.45, 8.897, 1.466], [5.433, 4.28, 1.934], [10.112, 7.553, 7.811], [3.742, 3.76, 7.41], [1.982, 0.943, 1.261], [8.003, 9.382, 1.131], [1.27, 3.522, 7.466], [8.204, 4.791, 2.346], [6.67, 3.08, 6.881], [8.422, 9.413, 6.719], [6.722, 3.206, 4.051], [1.761, 5.801, 2.868], [9.366, 7.197, 3.471], [5.467, 4.156, 9.458], [1.875, 8.133, 6.742], [9.293, 10.16, 9.35], [5.628, 9.908, 2.542], [7.994, 7.717, 9.099], [1.183, 3.214, 2.094], [4.64, 2.579, 5.102], [2.541, 8.209, 9.67], [0.514, 0.535, 3.005], [4.307, 8.313, 4.429], [9.136, 9.767, 3.667], [2.713, 1.155, 6.419], [6.493, 10.115, 8.792], [9.076, 3.132, 5.569], [3.705, 6.401, 6.674], [7.279, 5.547, 7.894], [5.962, 8.501, 0.316]], "Te": [[9.602, 0.887, 4.441], [3.273, 6.76, 4.782], [10.545, 0.993, 9.14], [0.657, 8.413, 10.168], [10.565, 8.5, 6.303], [9.95, 5.745, 2.229], [2.157, 10.093, 2.924], [6.22, 10.328, 0.794], [1.035, 4.888, 9.748]]}}, "run_times": ["melt and quench on the learned potential PET-MAD-S 1.6 (with VASP's single points, to correct its pressure), 6 runs (97 to 100 atoms): 5,083 to 8,747 s each on 4 vCPUs (AMD EPYC, Intel Xeon).", "r²SCAN+rVV10 relaxation in VASP, 6 runs (97 to 100 atoms): 267 to 523 s each on 16 vCPUs (AMD EPYC, Intel Xeon).", "r²SCAN response to a field in VASP, 4 runs (97 to 100 atoms): 989 to 1,216 s each on 16 vCPUs (AMD EPYC).", "r²SCAN+rVV10 force constants in VASP, 4 runs (97 to 100 atoms): 401 to 551 s each on 16 vCPUs (AMD EPYC).", "r²SCAN+rVV10 elastic constants in VASP, 6 runs (97 to 100 atoms): 519 to 956 s each on 16 vCPUs (AMD EPYC, Intel Xeon).", "HSE06 levels in VASP, 4 runs (97 to 100 atoms): 88 to 130 s each on 16 vCPUs (AMD EPYC, Intel Xeon).", "r²SCAN optical spectrum in VASP, 4 runs (97 to 100 atoms): 326 to 547 s each on 16 vCPUs (AMD EPYC, Intel Xeon)."]}